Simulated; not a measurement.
{"formula": "BiSeI", "space_group": "Pnma", "property": "Seebeck coefficient against doping and temperature", "of": {"carriers": "electrons"}, "method": {"name": "Boltzmann equation at a constant relaxation time, on r²SCAN's bands with spin–orbit coupling and without rVV10", "program": "The DFT code and BoltzTraP2 26.3.1", "known_error": "In our only tests with gaps over 1 eV in r²SCAN, on three oxides and TiCoSb, whose gaps reach 2.2 eV, it fell short of all 14 measured coefficients, typically by a third. Our checks add no k-points between the lines that a note describes, so a value can occasionally be off by several times what they show, above all where many bands cross near an edge, as in a supercell."}, "notes": ["Each mass is that of one parabolic band with as many electrons and the same conductivity or Seebeck coefficient. Those are of the electrons alone, and count the undoped crystal's own among them.", "The values without an axis are for grains of all orientations side by side.", "While one sign of carrier conducts, the coefficient depends on how the relaxation time changes with energy, and not on its length. The second set of values has scattering in proportion to the density of states, which in doped crystals missed measurements by more, nearly always falling short, and sometimes had the wrong sign.", "The highest power factor is sought among the dopings of 10¹⁷ to 10²¹ per cm³ that give the coefficient the carriers' own sign, and leave the Fermi level within 0.5 eV of the gap.", "Doping only moves the Fermi level in the static crystal's bands, which is crude at 10²¹ per cm³. Phonon drag and polarons are left out, and whether the crystal can be so doped or so heated isn't calculated.", "The remaining notes are on the crystal's structure and ground state.", "Without spin–orbit coupling, the gap in r²SCAN+rVV10 of a compound of Pb, Bi or Po can be far wider than the real one, as it is in PbTe and Bi₂Te₃.", "With spin–orbit coupling a gap in r²SCAN+rVV10 is usually too narrow, so it needn't be nearer the real one than the gap without."], "caution": "Some of these results are doubtful; see the notes after them.", "structure": {"cell": {"a": 8.795, "b": 4.226, "c": 10.663}, "sites": [["Bi", "4c", 0.1256, 0.25, 0.1285], ["Se", "4c", 0.3313, 0.25, 0.4511], ["I", "4c", 0.0152, 0.25, 0.6735]], "relaxed_in": "r²SCAN+rVV10", "starting_structure": "a measured one from the Crystallography Open Database"}, "values": {"net_doping_per_cm3": [1e+18, 1e+19, 1e+20, 1e+21], "seebeck_coefficient_microvolt_per_K": {"300 K": [-581, -382, -184, -21], "600 K": [-632, -434, -235, -48], "900 K": [-558, -462, -265, -73]}, "seebeck_coefficient_with_scattering_by_density_of_states_microvolt_per_K": {"300 K": [-574, -375, -177, -10], "600 K": [-623, -425, -225, -32], "900 K": [-604, -450, -252, -52]}, "seebeck_coefficient_by_axis_microvolt_per_K": {"a": {"300 K": [-581, -382, -182, 2], "600 K": [-624, -426, -226, -36], "900 K": [-443, -451, -255, -71]}, "b": {"300 K": [-580, -381, -184, -22], "600 K": [-634, -435, -236, -49], "900 K": [-590, -464, -266, -72]}, "c": {"300 K": [null, null, -185, -25], "600 K": [-632, -434, -234, -51], "900 K": [-493, -461, -265, -74]}}, "conductivity_over_relaxation_time_1e18_per_ohm_m_s": {"300 K": [0.034, 0.34, 3.5, 25], "600 K": [0.032, 0.32, 3.2, 24], "900 K": [0.036, 0.29, 2.8, 22]}, "conductivity_over_relaxation_time_by_axis_1e18_per_ohm_m_s": {"a": {"300 K": [0.011, 0.11, 1.1, 6.1], "600 K": [0.0097, 0.097, 0.95, 5.8], "900 K": [0.011, 0.084, 0.81, 5.5]}, "b": {"300 K": [0.075, 0.75, 7.5, 56], "600 K": [0.07, 0.7, 6.9, 53], "900 K": [0.077, 0.64, 6.2, 48]}, "c": {"300 K": [null, null, 1.8, 13], "600 K": [0.016, 0.16, 1.6, 12], "900 K": [0.019, 0.15, 1.4, 11]}}, "undoped_seebeck_coefficient_microvolt_per_K": {"600 K": -310, "900 K": -249}, "undoped_seebeck_coefficient_with_scattering_by_density_of_states_microvolt_per_K": {"600 K": -655, "900 K": -515}, "undoped_seebeck_coefficient_by_axis_microvolt_per_K": {"a": {"600 K": 154, "900 K": null}, "b": {"600 K": -535, "900 K": -384}, "c": {"600 K": null, "900 K": -39}}, "undoped_conductivity_over_relaxation_time_1e18_per_ohm_m_s": {"600 K": 0.00033, "900 K": 0.018}, "undoped_conductivity_over_relaxation_time_by_axis_1e18_per_ohm_m_s": {"a": {"600 K": 0.00015, "900 K": 0.0074}, "b": {"600 K": 0.00063, "900 K": 0.035}, "c": {"600 K": 0.00022, "900 K": 0.012}}, "undoped_carriers_of_each_sign_per_cm3": {"600 K": 6800000000000000.0, "900 K": 4.3e+17}, "fermi_level_above_the_conduction_band_bottom_eV": {"300 K": [-0.12, -0.06, 0.01, 0.21], "600 K": [-0.28, -0.16, -0.03, 0.2], "900 K": [-0.44, -0.28, -0.09, 0.19]}, "conductivity_mass_in_electron_masses": {"300 K": [0.82, 0.82, 0.82, 1.1], "600 K": [0.88, 0.88, 0.89, 1.2], "900 K": [0.97, 0.98, 0.99, 1.3]}, "seebeck_mass_in_electron_masses": {"300 K": [2.0, 2.0, 1.8, 0.69], "600 K": [1.5, 1.5, 1.4, 0.81], "900 K": [1.2, 1.2, 1.2, 0.83]}, "highest_power_factor_over_relaxation_time_1e10_W_per_m_K2_s": {"300 K": 12, "600 K": 19, "900 K": 24}, "doping_at_that_power_factor_per_cm3": {"300 K": 1e+20, "600 K": 2e+20, "900 K": 3e+20}, "seebeck_coefficient_at_that_power_factor_microvolt_per_K": {"300 K": -171, "600 K": -182, "900 K": -185}, "gap_of_these_bands_eV": 1.11}, "ground_state": {"method": "r²SCAN+rVV10", "program": "dft", "energy_above_hull_meV_per_atom": 0, "magnetic_order": "none"}, "notes_on_the_results": {"notes": ["The undoped crystal's own electrons and holes change the coefficient by 10 μV/K or more up to 10¹⁸ per cm³ at 900 K, and the second set's often at heavier doping and lower temperature too. Those values hang on the gap, and on giving electrons and holes the same relaxation time. r²SCAN usually makes a gap too narrow. HSE06 gives these bands a gap of 1.39 eV.", "The bands have a gap of 1.11 eV, against a gap of 1.84 eV without spin–orbit coupling.", "Within 0.3 eV of their bottom, the conduction bands have minima at Γ (one valley).", "The sums count the calculated bands' states within 1.2 eV of the band edges, with BoltzTraP2's limit on the Fermi function's argument (fd._FD_XMAX) set to 60. For the second set, our script finds the mean squared velocity at each energy in bins of 0.005 meV, on up to eight randomly shifted k-meshes.", "BoltzTraP2 interpolated the bands from 623 k-points that symmetry leaves distinct, and misses further points near the edges by about 1 meV. The crystal's lattice planes lie up to 10.7 Å apart, so each k-point near a band edge was put on a line of 12 across the zone, at right angles to those planes. As a check, the sums were repeated with lines of half as many, and with a Fourier series that is smoother from one line to the next, each time with other random shifts. That changes the given tables of Seebeck coefficients and conductivities by 5% or less, with a coefficient's size taken as at least 86 μV/K and at most 500. Any that it changes by over 5%, or doesn't give, is null, as is an axis's coefficient wherever its conductivity is. So is any mass or power factor that rests on one, or itself changes by over 10%, or whose best doping isn't settled.", "The undoped values hang on the gap, and the coefficient above all on the assumption that electrons and holes have the same relaxation time. At 600 K they hold only for a perfect crystal, since a real one's defects can outnumber so few carriers. At 300 K so few carriers cross the gap that they aren't given."]}, "run_times": {"this_property": ["r²SCAN single point, 2 runs (12 atoms): 11 s (36 k-points) and 19 s (108 k-points) on 4 vCPUs (AMD EPYC).", "r²SCAN single point with band energies (12 atoms, 36 k-points, bands at 67 k-points): 10 s on 16 vCPUs (Intel Xeon).", "r²SCAN single point with band energies, 4 runs (12 atoms, 36 k-points): from 21 s (bands at 10 k-points) to 37 s (bands at 24 k-points) on 4 vCPUs (AMD EPYC), summing to 2.0 min.", "r²SCAN+SOC single point with band energies, 4 runs (12 atoms, 36 k-points): from 19 s (bands at 24 k-points) to 2.0 min (bands at 113 k-points) on 16 vCPUs, summing to 4.0 min.", "r²SCAN+SOC single point with band energies, 2 runs (12 atoms, 36 k-points): 2.5 min (bands at 183 k-points) and 4.7 min (bands at 182 k-points) on 16 vCPUs (Intel Xeon).", "BoltzTraP2, band interpolation and Boltzmann transport, 3 runs (12 atoms, 16 bands): from 13 s to 19 s (both of those: 623 irreducible k-points) on 4 vCPUs (AMD EPYC), summing to 49 s.", "BoltzTraP2, band interpolation and search for valleys (12 atoms, 16 bands, 264 irreducible k-points): 8 s on 4 vCPUs (AMD EPYC).", "Together these used 3.2 vCPU-hours."]}}